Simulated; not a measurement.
{"formula": "CdHCl3", "space_group": "P2_1/m", "property": "refractive index and optical absorption", "method": {"name": "r²SCAN+rVV10 by independent particles, moved to HSE06's gap, without excitons, local fields, phonons or spin–orbit coupling", "program": "dft", "known_error": "In our tests on 54 crystals with direct gaps over 1.2 eV, it missed the refractive index measured below the gap by 3% on average, while Abbe numbers were about a quarter too high, and absorption near the edge was often only half the measured."}, "notes": ["Local fields would lower the index and the absorption most for light polarised perpendicular to its chains.", "The onsets rest on HSE06's gap, which is too narrow in such halides, and leave out excitons, which lower a real edge and so take back part of that error. In our tests on five, that gap lay from 1.5 eV under the measured edge of absorption to 0.3 above it.", "The remaining notes are on the crystal's structure and ground state.", "The gap of a halide in r²SCAN+rVV10 is typically 25 to 35% too narrow, by our tests."], "caution": "The crystal's structure or ground state is in some doubt; see the notes after the results.", "structure": {"cell": {"a": 6.411, "b": 3.826, "c": 8.964, "beta": 95.92}, "sites": [["Cd", "2e", 0.0687, 0.25, 0.3253], ["H", "2e", 0.2903, 0.25, 0.0356], ["Cl", "2e", 0.0907, 0.25, 0.8407], ["Cl", "2e", 0.4105, 0.25, 0.1648], ["Cl", "2e", 0.7565, 0.25, 0.501]], "relaxed_in": "r²SCAN+rVV10", "starting_structure": "a calculated one from the Alexandria database"}, "values": {"refractive_index_at_long_wavelengths": 1.78, "electronic_permittivity": 3.17, "refractive_index_at_589_nm": 1.81, "refractive_index_at_589_nm_by_polarisation": {"at 27° from a": 1.75, "along b": 1.79, "at 33° from c": 1.88}, "birefringence_at_long_wavelengths": 0.123, "birefringence_at_589_nm": 0.131, "abbe_number": 39, "onset_of_direct_absorption_at_1_per_μm_eV": 5.39, "onset_above_band_gap_eV": 0.34, "onset_of_direct_absorption_at_10_per_μm_eV": 6.05, "direct_absorption_at_589_nm_per_μm": 0, "efficiency_of_an_ideal_solar_cell_0.5_μm_thick_by_direct_absorption_percent": 0.0}, "ground_state": {"method": "r²SCAN+rVV10", "program": "dft", "energy_above_hull_meV_per_atom": 15, "magnetic_order": "none"}, "notes_on_the_results": {"notes": ["Every transition is moved up by 0.79 eV, which makes the least direct gap 5.15 eV, as in HSE06. The band gap in HSE06 is 5.05 eV, and without phonons nothing is absorbed between the two.", "The transition across r²SCAN+rVV10's least direct gap, at Γ, is weak: its Kane energy 2|p|²/m is 0.01 eV, as a mean over polarisations. The first transition at that point whose mean Kane energy is 1 eV or more lies 0.22 eV higher.", "Some polarisation reaches 1 per μm at 5.31 eV, and at 5.70 eV all of them do, a spread of 0.39 eV. The first polarisation lies at 21° from c and the last along b, 90° apart.", "Up to 12 eV, the mean ε₂, smoothed by 0.1 eV, has peaks of 5.2 at 8.3 eV, 4.1 at 9.7 eV and 3.8 at 11.7 eV.", "The remaining notes are on the crystal's structure and ground state.", "The crystal's relaxation moved far from the starting structure."]}, "run_times": {"this_property": ["HSE06 single point with band energies (10 atoms, 30 k-points, bands at 6 k-points): 16 s on 16 vCPUs (Intel Xeon Platinum 8488C).", "r²SCAN+rVV10 single point with independent-particle optics (10 atoms, 80 k-points, 84 bands, k·p interpolation between the k-points): 49 s on 4 vCPUs (Intel Xeon).", "r²SCAN+rVV10 single point with independent-particle optics (10 atoms, 80 k-points, 1 k-point for the optics, 22 empty bands): 28 s on 4 vCPUs (Intel Xeon).", "Together these used 9.4 vCPU-minutes."]}}